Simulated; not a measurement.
{"formula": "Bi7Ru3O18", "space_group": "Cm", "property": "spontaneous polarisation and its reversal", "method": {"name": "r²SCAN, with a search for a non-polar structure from which the Berry phase could be followed, at 0 K", "program": "The DFT code, with our own scripts for that search", "known_error": "The error of these figures isn't known, since our tests against measurement counted no such run."}, "notes": ["Of six far references that were found, DFT was given only the nearest two.", "References were sought only in the crystal's primitive cell. An antipolar order that needs a larger cell wasn't tried, and could lie far lower, even below the crystal.", "Where a cation has a lone pair, as Pb, Bi and Sn can, r²SCAN can greatly overstate the polar distortion, as it did in PbTiO₃ and Sn₂P₂S₆.", "Spin–orbit coupling, which the path leaves out, may narrow the gap along it, and if it closes the gap the polarisation doesn't hold.", "The remaining notes are on the crystal's structure and ground state.", "The magnetic orders were compared without spin–orbit coupling, which is strong on Ru, and can change which is lowest.", "r²SCAN can choose the wrong magnetic order, or give one to a crystal that really has none."], "caution": "Some of these results are doubtful; see the notes after them.", "values": {"spontaneous_polarisation_μC_per_cm2": null, "switching_barrier_upper_bound_meV_per_atom": null, "polar_well_depth_upper_bound_meV_per_atom": null, "ideal_switching_field_upper_bound_MV_per_cm": null}, "structure": {"cell": {"a": 31.946, "b": 7.48, "c": 6.544, "beta": 95.2}, "sites": [["Bi", "2a", 0, 0, 0], ["Bi", "2a", 0.0891, 0, 0.6697], ["Bi", "2a", 0.1921, 0, 0.381], ["Bi", "2a", 0.2932, 0, 0.0451], ["Bi", "2a", 0.391, 0, 0.3603], ["Bi", "2a", 0.4784, 0, 0.9905], ["Bi", "2a", 0.5875, 0, 0.7567], ["Bi", "2a", 0.6753, 0, 0.3707], ["Bi", "2a", 0.7875, 0, 0.1315], ["Bi", "2a", 0.8959, 0, 0.264], ["Bi", "4b", 0.1996, 0.2497, 0.8543], ["Bi", "4b", 0.4925, 0.2448, 0.4945], ["Ru", "4b", 0.0842, 0.2508, 0.22], ["Ru", "4b", 0.2844, 0.2494, 0.582], ["Ru", "4b", 0.396, 0.2548, 0.7905], ["O", "2a", 0.0214, 0, 0.6609], ["O", "2a", 0.0702, 0, 0.281], ["O", "2a", 0.1721, 0, 0.6875], ["O", "2a", 0.2274, 0, 0.0305], ["O", "2a", 0.2684, 0, 0.6261], ["O", "2a", 0.4114, 0, 0.7271], ["O", "2a", 0.4557, 0, 0.3364], ["O", "2a", 0.5147, 0, 0.7128], ["O", "2a", 0.5965, 0, 0.1821], ["O", "2a", 0.6571, 0, 0.6886], ["O", "2a", 0.7229, 0, 0.1174], ["O", "2a", 0.7927, 0, 0.5278], ["O", "2a", 0.8859, 0, 0.8356], ["O", "2a", 0.961, 0, 0.267], ["O", "4b", 0.0222, 0.2892, 0.1695], ["O", "4b", 0.0729, 0.2876, 0.5144], ["O", "4b", 0.0875, 0.2085, 0.9364], ["O", "4b", 0.1438, 0.2122, 0.2936], ["O", "4b", 0.2215, 0.2857, 0.536], ["O", "4b", 0.2707, 0.2859, 0.8743], ["O", "4b", 0.2906, 0.211, 0.295], ["O", "4b", 0.3397, 0.2063, 0.6845], ["O", "4b", 0.3898, 0.2065, 0.0686], ["O", "4b", 0.409, 0.2863, 0.494], ["O", "4b", 0.4566, 0.2888, 0.8476]], "relaxed_in": "r²SCAN", "starting_structure": "a guess, made by putting other elements into another crystal's structure, and relaxing or resizing it with learned potentials"}, "ground_state": {"method": "r²SCAN", "program": "dft", "energy_above_hull_meV_per_atom": 0, "magnetic_order": "antiferromagnetic"}, "notes_on_the_results": {"notes": ["Those differ slightly, which adds to the error of any difference between the runs, and can by itself fail a check.", "No firm polarisation or barrier is given. The reference is a non-polar structure halfway to the reversed crystal, but it came out with no gap, or one under 0.15 eV, which in a magnet may be a failing of the calculation. Followed across the little gap that is left, its path gives a polarisation of 12.6 μC/cm² along [0.71 0 −1] and a barrier of 1.1 meV per atom, which are too unsure to be given as values. Each atom is taken straight to a nearby place of its kind in the reversed copy, so routes on which a group turns far, and most on which layers slide, aren't tried.", "Relaxed with its symmetry held, the reference has space group C2/m, and came out 1.1 meV per atom above the crystal.", "With its own axes and origin, it has a = 31.921 Å, b = 7.478 Å, c = 6.537 Å and beta = 94.61°, with Bi at 4i (0.0495, 0, 0.1559), Bi at 4i (0.144, 0, 0.8083), Bi at 4i (0.2486, 0, 0.5392), Bi at 4i (0.336, 0, 0.1813), Bi at 4i (0.4454, 0, 0.9439), Bi at 8j (0.1449, 0.2485, 0.3287), Ru at 4e (0.25, 0.25, 0), Ru at 8j (0.0561, 0.2519, 0.5977), O at 4h (0, 0.2104, 0.5), O at 4i (0.0704, 0, 0.5346), O at 4i (0.1149, 0, 0.153), O at 4i (0.1705, 0, 0.5042), O at 4i (0.2653, 0, 0.9604), O at 4i (0.3174, 0, 0.5134), O at 4i (0.3808, 0, 0.9321), O at 4i (0.4523, 0, 0.3499), O at 8j (0.0512, 0.2087, 0.8815), O at 8j (0.0696, 0.2863, 0.3016), O at 8j (0.118, 0.286, 0.6409), O at 8j (0.1897, 0.2096, 0.9238) and O at 8j (0.2399, 0.2108, 0.2866).", "Another reference, in space group C2/m, lies 23.2 meV per atom above the crystal. It gives no polarisation, since it came out with no gap, or one under 0.15 eV, which in a magnet may be a failing of the calculation.", "The lowest reference did relax, but we give no depth for the polar well where a calculation on its route failed or is in doubt.", "The search went on to far references, which take a large shear, or a shift of over 1.2 Å for some atom or 0.56 Å as a root mean square, but any that DFT was given couldn't be relaxed, or changed too far as it relaxed.", "The remaining notes are on the crystal's structure and ground state.", "The ground state's band edges weren't searched for again with spin–orbit coupling, so its gap with that may be too wide.", "Without a U, the gap in r²SCAN of a compound with moments on an open d shell can be several times too narrow."]}, "run_times": {"this_property": ["r²SCAN relaxation, 7 runs (56 atoms, spin-polarised): from 2.4 min (25 k-points, 9 steps) to 18 min (24 k-points, 39 steps) on 16 vCPUs (AMD EPYC), summing to 50 min.", "r²SCAN single point, 6 runs (56 atoms, spin-polarised): from 94 s (60 k-points) to 5.4 min (120 k-points) on 16 vCPUs (AMD EPYC), summing to 17 min.", "r²SCAN single point with band energies, 3 runs (56 atoms, 120 k-points, spin-polarised): from 4.2 min (bands at 51 k-points) to 5.3 min (bands at 129 k-points) on 16 vCPUs (AMD EPYC), summing to 15 min.", "r²SCAN single point with Berry-phase polarisation, 3 runs (56 atoms, 4×4×4 k-mesh, spin-polarised): 16 to 23 min each on 16 vCPUs (AMD EPYC), summing to 60 min.", "r²SCAN single point with Berry-phase polarisation, 4 runs (56 atoms, 4×4×4 k-mesh, spin-polarised): 2.7 to 3.0 min each on 16 vCPUs (AMD EPYC), summing to 12 min.", "The learned potential PET-OMat, screening of polarisation-switching paths (56 atoms, 6 paths): 2.5 min on 4 vCPUs (AMD EPYC).", "r²SCAN relaxation, unconverged (56 atoms, 32 k-points, spin-polarised, 30 steps): 66 min on 16 vCPUs (AMD EPYC).", "r²SCAN relaxation, unconverged (56 atoms, 32 k-points, spin-polarised, 30 steps): 23 min on 16 vCPUs (AMD EPYC).", "Together these used 65 vCPU-hours."]}}